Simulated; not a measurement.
{"material": "amorphous Hf₅₉Si₂₃Y₁₈ oxide", "nominal_atomic_percent": {"Hf": 20.27, "O": 65.64, "Si": 7.9, "Y": 6.19}, "how_its_cells_were_made": "The learned potential PET-MAD-S 1.6 cooled 6 melts of about 98 atoms (starting temperature 4400 to 4500 K) at 97 to 290 K/ps, with its pressure corrected to DFT's, to 45% of their starting temperature, and then to 300 K in a few ps. VASP, in r²SCAN+rVV10 without spin, then relaxed each glass's atoms and volume at 0 K. Springs kept the hot anions from pairing. So fast a quench leaves more disorder than a real glass has, and the composition may really crystallise or unmix.", "cell": "Number 6 of 6. One cell's values scatter about the glass's.", "atoms_in_the_cell": {"Hf": 20, "O": 65, "Si": 8, "Y": 6}, "structure": {"method": "A learned potential's quench, last relaxed in r²SCAN+rVV10 by our DFT code.", "cubic_cell_side_angstrom": 10.814, "positions_angstrom": {"Hf": [[0.93, 9.32, 4.25], [3.32, 9.16, 9.9], [7.49, 4.0, 0.41], [1.46, 6.59, 1.91], [7.48, 5.32, 8.63], [9.57, 1.12, 4.74], [4.25, 3.53, 1.76], [1.83, 3.87, 10.42], [8.52, 8.78, 6.78], [6.78, 7.5, 3.49], [8.81, 10.43, 1.94], [7.59, 0.56, 9.26], [7.38, 8.07, 10.53], [2.21, 3.4, 4.2], [5.5, 0.09, 0.8], [0.94, 1.16, 2.2], [9.86, 2.39, 10.5], [5.81, 7.53, 7.41], [3.68, 9.62, 6.4], [3.54, 9.15, 2.48]], "O": [[10.76, 4.62, 6.61], [2.08, 4.89, 8.38], [6.72, 7.43, 1.44], [10.26, 0.72, 0.92], [0.77, 2.6, 9.31], [7.44, 10.24, 0.32], [5.37, 1.86, 1.89], [3.55, 10.5, 0.72], [2.31, 7.7, 3.56], [8.19, 4.22, 7.06], [7.46, 9.42, 8.51], [10.24, 8.02, 5.75], [9.5, 0.9, 9.11], [1.78, 10.21, 2.55], [6.09, 3.79, 9.5], [6.0, 6.88, 9.37], [9.88, 2.1, 6.6], [0.77, 7.05, 7.98], [5.31, 8.91, 10.79], [6.89, 1.46, 7.64], [8.41, 8.78, 3.1], [5.44, 10.69, 5.93], [5.9, 5.52, 7.14], [7.87, 5.91, 10.56], [3.14, 7.14, 9.33], [3.32, 10.06, 4.42], [10.3, 9.35, 7.83], [0.26, 0.01, 5.59], [10.36, 6.17, 1.58], [3.72, 3.03, 10.45], [4.72, 7.47, 2.85], [8.86, 3.91, 9.57], [5.78, 4.68, 1.32], [5.41, 1.15, 9.78], [0.79, 2.99, 1.02], [10.41, 10.69, 3.3], [1.75, 2.78, 6.82], [8.1, 7.06, 7.8], [5.41, 10.07, 2.66], [7.75, 1.95, 10.76], [1.77, 8.81, 6.27], [8.16, 10.76, 5.91], [2.86, 0.54, 7.19], [3.01, 5.1, 1.12], [6.95, 8.16, 5.67], [9.15, 8.33, 0.81], [1.36, 5.01, 3.26], [9.03, 3.46, 1.49], [6.08, 5.84, 4.34], [2.78, 7.94, 0.93], [8.17, 0.92, 3.21], [4.25, 2.74, 7.89], [1.1, 5.83, 10.42], [4.02, 4.2, 3.63], [8.53, 6.36, 3.15], [8.93, 3.6, 4.8], [0.04, 8.05, 2.88], [4.53, 9.12, 8.17], [2.42, 4.95, 5.74], [3.66, 2.27, 5.32], [0.37, 2.39, 3.8], [1.8, 10.01, 9.16], [6.52, 2.0, 5.12], [2.78, 2.14, 2.68], [4.31, 7.7, 6.05]], "Si": [[1.51, 4.39, 6.93], [6.76, 0.79, 6.2], [9.42, 7.49, 2.24], [4.94, 2.65, 9.37], [9.49, 3.62, 6.35], [3.24, 2.04, 6.85], [1.76, 6.41, 9.06], [0.42, 8.3, 7.02]], "Y": [[6.61, 4.19, 5.51], [4.88, 0.98, 3.93], [9.95, 4.52, 3.01], [4.77, 6.65, 0.58], [0.53, 0.58, 7.9], [3.82, 6.3, 4.5]]}}, "density": {"method": "The volume that VASP's r²SCAN+rVV10 gave after the learned potential's quench.", "known_error": "It was 4% from the measured density (root mean square) in 45 oxide glasses and dense films.", "g_per_cm3": 7.05}, "thermal_conductivity": {"method": "Calculated by the harmonic theory of Allen and Feldman, in r²SCAN+rVV10 without spin, by our plane-wave PAW DFT code. That relaxed the cell's atoms again at its volume, to 0.003 eV/Å, and found its force constants by perturbation theory, at 500 eV and Γ. They were interpolated to 4×4×4 wavevectors, with the long-ranged forces of the Born charges. A mode's diffusivity sums its couplings to the others by the heat flux, and we gave that sum's delta function a Gaussian's standard deviation of 1.2 meV, which is four spacings of the lower half of the modes. The modes have Bose–Einstein statistics, and the structure is frozen at every temperature. Anharmonicity, the long free paths of sound waves, any electrons' heat and a film's interfaces are left out.", "known_error": "It usually reads low, and it failed its check on films. For about 55 bulk oxide glasses at room temperature, it gave a median 0.8 of the measured value, and 0.65 to 1.1 for eight in ten. About a quarter of those were measured as diffusivities, which we multiplied by our own heat capacities. For 19 oxide and nitride films the median was 0.8 too, but that range was 0.5 to 1.6, and it predicted the changes between one laboratory's films no better than assuming none. In–Zn and In–Ga–Zn oxides read 0.45 to 0.75, and no oxide of Hf or Zr could be checked. Other temperatures are nearly unchecked, and the cold values can be much lower still, as Si₃N₄'s was at 100 K.", "at_300_k_w_per_m_k": 0.726, "along_x_y_and_z_at_300_k_w_per_m_k": [0.738, 0.727, 0.714], "by_temperature_w_per_m_k": {"100 K": 0.357, "150 K": 0.494, "200 K": 0.598, "250 K": 0.673, "300 K": 0.726, "400 K": 0.794, "500 K": 0.832, "600 K": 0.854}}, "dielectric_response": {"method": "Perturbation theory in r²SCAN+rVV10 by our DFT code, on a shifted 2×2×2 mesh, with the ions' part from the harmonic modes at Γ. One soft mode can dominate that part in a cell.", "known_error": "These weren't themselves checked against measurements. In 356 oxide cells both constants were a median 2% above those of a method in VASP, whose static constant erred by about 25% against measured oxides. That one was 1.6 to 1.8 times too high for five of nine films with much La or Zr, and only 0.4 to 0.6 of the four highest measured constants, those of Nb₂O₅, SrTa₂O₆, LaLuO₃ and a bismuth borate.", "electronic_dielectric_constant": 3.77, "static_dielectric_constant": 15.0, "mean_born_charges_e": {"Hf": 4.78, "O": -2.26, "Si": 3.46, "Y": 3.88}}, "notes_on_the_results": {"remarks": ["1 of the 6 melts showed Bragg peaks at first, and ended amorphous only when cooled again, faster."]}, "run_times": ["r²SCAN+rVV10 relaxation, perturbation theory with a field and Allen–Feldman sums in our DFT code (99 atoms): 663 s on 16 vCPUs (AMD EPYC)."]}